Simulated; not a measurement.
{"formula": "CsCu2SbCl6", "space_group": "R-3", "property": "spin–orbit splittings at the band edges", "method": {"name": "r²SCAN with spin–orbit coupling", "program": "dft", "known_error": "In our tests on 11 semiconductors with no atom heavier than tellurium, r²SCAN's split-off energies were typically 5% under the measured ones (in Carrier and Wei, arXiv:cond-mat/0403409), while its gaps are usually too narrow, and its spin splittings have had only one test against measurement (Sakano et al., arXiv:1205.3005)."}, "notes": ["The bands, and so the gap, were made self-consistent with spin–orbit coupling, with no atom moved.", "The crystal has an inversion, which with time reversal keeps every level twofold, so no band's spins are split.", "Coordinates of k are in the reciprocal axes of the conventional cell.", "The remaining notes are on the crystal's structure and ground state.", "r²SCAN binds monovalent Cu in halides too weakly against divalent Cu and the metal, by 0.3 to 0.5 eV for each Cu atom in our tests against measurement. So it makes the real CuCl, CuBr and CuI unstable, and halides with less Cu too stable.", "r²SCAN+rVV10 puts Cu's and Ag's filled d levels too high, so such a compound's gap is typically 1 to 2 eV too narrow, and can close.", "With spin–orbit coupling a gap in r²SCAN+rVV10 is usually too narrow, so it needn't be nearer the real one than the gap without."], "values": {"r²SCAN_gap_without_the_coupling_eV": 2.26, "r²SCAN_gap_with_the_coupling_eV": 2.09, "valence_top_at": "zone-boundary point k = (0.5, 0, 0.5)", "conduction_bottom_at": "zone-boundary point k = (0, 0, 1.5)", "valence_spin_splitting_meV": 0, "valence_spin_splitting_coefficient_α_eV_Å": 0, "conduction_spin_splitting_meV": 0, "conduction_spin_splitting_coefficient_α_eV_Å": 0}, "structure": {"cell": {"a": 6.707, "c": 24.239}, "sites": [["Cs", "3a", 0, 0, 0], ["Cu", "6c", 0, 0, 0.2212], ["Sb", "3b", 0, 0, 0.5], ["Cl", "18f", 0.0009, 0.3443, 0.1038]], "relaxed_in": "r²SCAN+rVV10", "starting_structure": "a calculated one from the Alexandria database"}, "ground_state": {"method": "r²SCAN+rVV10", "program": "dft", "energy_above_hull_meV_per_atom": 99, "magnetic_order": "none"}, "notes_on_the_results": {"notes": ["Without the coupling, the conduction edge at the zone-boundary point k = (0, 0, 1.5) has three levels within 506 meV. With it, the second pair of levels there lies 575 meV higher than the first, and the third 838 meV higher. The closest fit to one threefold level has a split-off energy of 540 meV. That doesn't count as a value, since levels so far apart may be unrelated, and fit by chance.", "Without the coupling, the valence edge isn't a threefold level that lies clear of the other bands, so it gets no split-off energy."]}, "run_times": {"this_property": ["r²SCAN single point, 2 runs (10 atoms): 9 s (32 k-points) and 29 s (196 k-points) on 4 vCPUs (Intel Xeon).", "r²SCAN single point with band energies, 2 runs (10 atoms, 32 k-points): 12 s (bands at 26 k-points) and 19 s (bands at 51 k-points) on 4 vCPUs (Intel Xeon).", "r²SCAN+SOC single point with band energies (10 atoms, 32 k-points, with a search for the band edges over many further k-points): 9 s on 16 vCPUs (Intel Xeon).", "Together these used 7.0 vCPU-minutes."]}}